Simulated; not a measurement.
{"formula": "CuInHfSe3", "space_group": "Cmcm", "property": "elastic stiffness", "method": {"name": "r²SCAN, from the stresses under strains of about 1% with the atoms relaxed, at 0 K", "program": "dft", "known_error": "In our tests of r²SCAN on semiconductors and insulators without moments, the bulk modulus was typically 6% from the measured one (167 crystals), and the shear modulus 4%, mostly too high (57)."}, "notes": ["The constants are the independent ones, in Voigt's notation, with x along a and y in the plane of a and b.", "The first three moduli are a polycrystal's, as Hill's means of Reuss's and Voigt's bounds, and they give the sound speeds and the Debye temperature. The hydrostatic bulk modulus is a single crystal's, in the limit of zero pressure. The minimum conductivity is Cahill's estimate of what vibrations alone would carry in the same solid fully disordered, at high temperature, and isn't the crystal's.", "An elastically stable crystal can still have unstable vibrations.", "The values leave out spin–orbit coupling.", "The remaining notes are on the crystal's structure and ground state.", "r²SCAN puts Cu's and Ag's filled d levels too high, so such a compound's gap is typically 0.6 to 1.1 eV too narrow, and can close."], "caution": "Some of these results are doubtful; see the notes after them.", "structure": {"cell": {"a": 3.826, "b": 14.474, "c": 10.104}, "sites": [["Cu", "4c", 0, 0.4624, 0.25], ["In", "4c", 0, 0.747, 0.25], ["Hf", "4a", 0, 0, 0], ["Se", "4c", 0, 0.0669, 0.25], ["Se", "8f", 0, 0.3731, 0.0497]], "relaxed_in": "r²SCAN", "starting_structure": "a calculated one from the Open Quantum Materials Database"}, "values": {"bulk_modulus_GPa": 39.4, "shear_modulus_GPa": 22.5, "young_modulus_GPa": 56.6, "poisson_ratio": 0.26, "elastically_stable": true, "elastic_constants_GPa": {"C11": 102, "C12": 20.8, "C13": 14.3, "C22": 49.2, "C23": 17.4, "C33": 121, "C44": 8.3, "C55": 28.2, "C66": 22.0}, "density_g_per_cm3": 7.05, "hydrostatic_bulk_modulus_GPa": 36.9, "bulk_modulus_bounds_GPa": [36.9, 42.0], "shear_modulus_bounds_GPa": [18.6, 26.4], "universal_anisotropy_index": 2.2, "bulk_over_shear_modulus": 1.76, "young_moduli_along_x_y_z_GPa": [93.1, 43.2, 114], "linear_compressibilities_along_x_y_z_per_TPa": [5.78, 16.0, 5.27], "longitudinal_sound_speed_km_per_s": 3.14, "transverse_sound_speed_km_per_s": 1.79, "mean_sound_speed_km_per_s": 1.98, "debye_temperature_K": 207, "minimum_lattice_thermal_conductivity_W_per_m_K": 0.46}, "ground_state": {"method": "r²SCAN", "program": "dft", "energy_above_hull_meV_per_atom": 74, "magnetic_order": "none"}, "notes_on_the_results": {"notes": ["The crystal is so anisotropic that its polycrystal's shear modulus, and what follows from that, is only a rough guide."]}, "run_times": {"this_property": ["r²SCAN relaxation in a fixed cell for the elastic constants, 7 runs (12 atoms, 180 k-points): from 13 s (3 steps) to 33 s (5 steps) on 16 vCPUs (AMD EPYC), summing to 2.3 min.", "r²SCAN single point for the elastic constants (12 atoms, 180 k-points): 26 s on 4 vCPUs (AMD EPYC).", "Together these used 38 vCPU-minutes."]}}